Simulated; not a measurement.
{"title": "SiH₂Cl* + H* → SiH₂* + HCl(g), at two neighbouring rebonded atoms at a step's foot (Si–SiH₂Cl and Si–H) on otherwise H-covered Si(001)-2×1 with rebonded SB steps", "sort": "elimination from an adsorbed fragment", "process": "epitaxy on Si from the vapour, or its doping, pretreatment or contamination", "equation": "SiH₂Cl* + H* → SiH₂* + HCl(g)", "surface": "H-covered Si(001)-2×1 with rebonded SB steps: a strip of the top layer, three dimers long, that repeats every eight surface spacings. The steps cross its dimer rows, and the lower terrace's first atoms are bonded to their edges. Each dangling bond bears H, except at the reacting site. The site is two neighbouring rebonded atoms at a step's foot (Si and Si), of which the first bears SiH₂Cl and the second H. In the equation, * marks a group on the surface.", "series": [{"series": "elimination from an adsorbed fragment, as the face changes (reaction: SiH₂Cl* + H* → SiH₂* + HCl(g); crystal: Si; cover of the other sites: H)", "what_changes": "the face", "here": "(001)-2×1 with rebonded SB steps, at two neighbouring rebonded atoms at a step's foot (Si–SiH₂Cl and Si–H)"}, {"series": "elimination from an adsorbed fragment, as the reaction changes (crystal: Si; face: (001)-2×1 with rebonded SB steps; cover of the other sites: H; site: two neighbouring rebonded atoms at a step's foot)", "what_changes": "the reaction", "here": "SiH₂Cl* + H* → SiH₂* + HCl(g), at two neighbouring rebonded atoms at a step's foot (Si–SiH₂Cl and Si–H)"}], "method": {"slab": "The slab has 7 atomic layers, and was built at the bulk's r²SCAN+rVV10 lattice constants. Its lowest two layers are held, as is the underside's ending of H. The top's reconstruction and cover were chosen, and weren't tested against others. For this record DFT relaxed all but the 128 held atoms of the slab's 299 (Si₂₀₅H₉₃Cl), in a periodic cell of 15.37 by 30.75 Å at 90° (4.73 nm²) that is 25 Å high.", "dft": "Plane-wave PAW DFT in our DFT code, with a cutoff of 510 eV (around which the plane waves fade out), the single k-point (0.25, 0.25), Gaussian smearing of 0.02 eV and a dipole correction. Each gas is one molecule in a box, at the same cutoff. Structures were converged on r²SCAN+rVV10's own forces, to 0.03 eV/Å unless a doubt says otherwise, by our optimiser, in which a learned potential only chooses the next point. Each energy is then a single point with a search for lower electronic states, magnetic ones included. The values in HSE06-D3(BJ), rev-vdW-DF2, RPBE and ωB97M-V are such single points on r²SCAN+rVV10's structures, and not those methods' own minima or saddles. RPBE has no dispersion term, so can put a state that dispersion binds, as it does a large adsorbed molecule, far too high.", "search": "Paths were searched with the potential PET-MAD (PET-MAD-S 1.6, learned from r²SCAN without spin), with D3(BJ) added. From 2 choices of reacting atoms it relaxed 97 poses with the bonds half made, tried to climb from 6 of them to saddles, and drove the bonds from 10 other starts, and found 14 paths, repeats included. The choices were of these sorts: the group's Cl leaves with the other site's H; the group's Cl leaves with the other site's H, and its Si atom bonds to that site. 3 of the lowest paths were then tried in DFT. The record gives one that runs downhill from the gas if there is one, and otherwise the lowest, preferring those without side reactions. Each saddle has a negative curvature in DFT, and was followed down on both sides. A lower path, or another reaction altogether, may exist.", "clusters": "A value “on a cluster” is the slab's in ωB97M-V, plus the named method's less ωB97M-V's on H13ClSi6, which is cut from each structure around the reacting atoms, with H on its 10 cut bonds. A gas is its own cluster. Those runs are our DFT code's, all-electron and scalar-relativistic, with the functionals in x2c-TZVPPall with added diffuse functions, and with no counterpoise correction. CCSD(T) is on restricted Hartree–Fock orbitals, with a frozen core and frozen natural orbitals, in x2c-TZVPPall, and MP2 adds the step to x2c-QZVPPall with diffuse functions, without extrapolating. Whatever the cluster leaves out, such as most of a molecule's binding by dispersion, stays the hybrid's. As a test of the cut, the change from r²SCAN+rVV10 to ωB97M-V in the barrier differs by 0.01 eV between cluster and slab, or 0% of that value.", "zero_point_terms": "They are harmonic, from the vibrations of 10 atoms at and around the reacting bonds, with all the others held. Each is for r²SCAN+rVV10's own states, and needn't suit a method whose value is between others.", "warnings": "The optimiser's points go through the program's interface for dynamics, which can warn of a trajectory's energy whenever the search jumps to an unrelated structure. A real change of electronic state at a given structure shows against its single point, and is then listed as a doubt."}, "known_errors": ["This sort of step hasn't been checked against measurements. Where 17 of our saddles' energies from the gas were set against experiments, mostly for small molecules on silicon and metals, r²SCAN+rVV10 was off by 0.38 eV on average (70% of their mean size), and too low in 16. On the same structures the error was 0.30 eV (55%) in rev-vdW-DF2, 0.28 eV (51%) in RPBE.", "In 94 random steps of this kind, a second search with two to four times the tries found a path more than 0.1 eV lower, or one with no barrier, in 6, where barriers averaged 1.0 eV. Six slower ones hadn't ended, and neither search can find a mechanism that wasn't among its routes.", "On our structures, mostly of non-metals, VASP's single points repeated 133 of r²SCAN+rVV10's barriers to 0.008 eV on average (1% of their mean size), and 159 reaction energies to 0.012 eV (1%). A finer k-mesh moved such values by under 0.01 eV on average (under 1%), and by 0.17 eV at most.", "Energies are electronic ones, extrapolated to no smearing, with no zero-point, thermal or entropy terms and no spin–orbit coupling. They hold for this slab and coverage, and the slab's size wasn't varied for this case."], "reacting_bonds": {"site_and_mechanism": "the group's Cl leaves with the other site's H, and its Si atom bonds to that site", "bonds_to_form": ["Cl297–H295", "Si296–Si24"], "bonds_to_break": ["Si296–Cl297", "Si24–H295"]}, "outcome": "One saddle was found on the path.", "values": [{"quantity": "barrier", "definition": "The energy of the saddle less that of the surface before the step.", "eV": {"r²SCAN+rVV10": 2.84, "CCSD(T) on a cluster": 3.15, "HSE06-D3(BJ)": 2.86, "rev-vdW-DF2": 2.62, "RPBE": 2.97, "ωB97M-V": 3.12}, "agreement": "The slab's 4 methods with dispersion span 0.50 eV, or 18% of r²SCAN+rVV10's value.", "zero_point_term_to_add_eV": {"r²SCAN+rVV10": -0.12}}, {"quantity": "reverse barrier", "definition": "The energy of the saddle less that of the path's end.", "eV": {"r²SCAN+rVV10": 0.96, "CCSD(T) on a cluster": 1.18, "HSE06-D3(BJ)": 1.04, "rev-vdW-DF2": 0.9, "RPBE": 1.21, "ωB97M-V": 1.11}, "agreement": "The slab's 4 methods with dispersion span 0.21 eV, or 22% of r²SCAN+rVV10's value.", "zero_point_term_to_add_eV": {"r²SCAN+rVV10": -0.05}}, {"quantity": "reaction energy", "definition": "The energy of the products apart less that of the surface before the step. It's negative where the step releases energy. The surface after was relaxed from this path's end, and may not be in its lowest form.", "eV": {"r²SCAN+rVV10": 2.09, "CCSD(T) on a cluster": 2.18, "HSE06-D3(BJ)": 2.07, "rev-vdW-DF2": 1.93, "RPBE": 1.64, "ωB97M-V": 2.23}, "agreement": "The slab's 4 methods with dispersion agree on the sign, and span 0.30 eV, or 14% of r²SCAN+rVV10's value. RPBE, without dispersion, has the same sign as r²SCAN+rVV10.", "zero_point_term_to_add_eV": {"r²SCAN+rVV10": -0.08}}, {"quantity": "reaction energy before anything leaves", "definition": "The energy of the path's end less that of the surface before the step.", "eV": {"r²SCAN+rVV10": 1.88, "CCSD(T) on a cluster": 1.97, "HSE06-D3(BJ)": 1.81, "rev-vdW-DF2": 1.73, "RPBE": 1.76, "ωB97M-V": 2.01}, "agreement": "The slab's 4 methods with dispersion agree on the sign, and span 0.28 eV, or 15% of r²SCAN+rVV10's value. RPBE, without dispersion, has the same sign as r²SCAN+rVV10.", "zero_point_term_to_add_eV": {"r²SCAN+rVV10": -0.06}}, {"quantity": "desorption energy of what leaves", "definition": "The energy of the products apart less that of the path's end. It includes the surface's relaxation afterwards, and no barrier to it was searched for.", "eV": {"r²SCAN+rVV10": 0.21, "CCSD(T) on a cluster": 0.21, "HSE06-D3(BJ)": 0.25, "rev-vdW-DF2": 0.2, "RPBE": -0.12, "ωB97M-V": 0.22}, "agreement": "The slab's 4 methods with dispersion agree on the sign, and span 0.05 eV, or 24% of r²SCAN+rVV10's value. RPBE, without dispersion, has the opposite sign to r²SCAN+rVV10.", "zero_point_term_to_add_eV": {"r²SCAN+rVV10": -0.02}}], "rate_constants": {"about": "log₁₀ of rates in s⁻¹ over one saddle at one site, by harmonic transition-state theory. Each takes its method's energies, and r²SCAN+rVV10's quantum vibrations of the atoms that the zero-point terms cover, with those under 50 cm⁻¹ raised to that. The spread is that of the methods with dispersion. It isn't the whole error, since tunnelling, other paths, anharmonic motion and the other atoms' entropy are left out. None is given where a barrier is too low for the theory, or from a molecule that the method binds by under 3kT. They haven't been checked against measurements, and aren't rates of growth or etching.", "tables": [{"of": "From the surface before the step over the saddle.", "rates": [{"celsius": 400, "log10_per_second": {"r²SCAN+rVV10": -7.6, "CCSD(T) on a cluster": -9.9, "HSE06-D3(BJ)": -7.8, "rev-vdW-DF2": -6.0, "RPBE": -8.6, "ωB97M-V": -9.7}, "spread_in_decades": 3.9}, {"celsius": 600, "log10_per_second": {"r²SCAN+rVV10": -2.9, "CCSD(T) on a cluster": -4.7, "HSE06-D3(BJ)": -3.0, "rev-vdW-DF2": -1.6, "RPBE": -3.6, "ωB97M-V": -4.5}, "spread_in_decades": 3.1}, {"celsius": 800, "log10_per_second": {"r²SCAN+rVV10": 0.1, "CCSD(T) on a cluster": -1.3, "HSE06-D3(BJ)": 0.0, "rev-vdW-DF2": 1.1, "RPBE": -0.5, "ωB97M-V": -1.2}, "spread_in_decades": 2.4}, {"celsius": 1000, "log10_per_second": {"r²SCAN+rVV10": 2.2, "CCSD(T) on a cluster": 1.0, "HSE06-D3(BJ)": 2.1, "rev-vdW-DF2": 3.0, "RPBE": 1.7, "ωB97M-V": 1.1}, "spread_in_decades": 2.0}]}, {"of": "Backwards from the path's end over the saddle. The molecule can desorb instead, so this doesn't rank gases by how readily they react.", "rates": [{"celsius": 400, "log10_per_second": {"r²SCAN+rVV10": 4.8, "CCSD(T) on a cluster": 3.1, "HSE06-D3(BJ)": 4.2, "rev-vdW-DF2": 5.3, "RPBE": null, "ωB97M-V": 3.7}, "spread_in_decades": 2.2}, {"celsius": 600, "log10_per_second": {"r²SCAN+rVV10": null, "CCSD(T) on a cluster": null, "HSE06-D3(BJ)": 5.8, "rev-vdW-DF2": null, "RPBE": null, "ωB97M-V": null}}]}]}, "states": {"about": "All of these are r²SCAN+rVV10's, unless a key names another method. An atom's number is its place in the cell, and a bonded neighbour is any atom within about 1.3 times the sum of the covalent radii, which at a saddle can be a mere contact. Energies count from the surface before the step, with any arriving gas far away. An imaginary wavenumber is from DFT's curvature along a direction that the optimiser's model gave, so its size is a lower limit. Stiff vibrations are the harmonic ones above 1300 cm⁻¹, of the atoms around the reacting bonds alone. Bader's charges are left out where their basins were doubtful, and on a slab with covalent bonds between like atoms, where their signs can mislead. Löwdin's are on another scale, and are too positive by the electrons that their orbitals miss, as their mean shows. A slab's gap and edges are those of the whole thin slab at its k-points, surface states and underside included, so they aren't the material's own. Those points omit Γ, so they can overstate even the slab's gap, and serve only to compare states. Where a molecule has no bound empty level, its LUMO is a state of its box. The dipole is the whole cell's, and is positive where its positive end is on top.", "in_order": [{"state": "the surface before the step", "is": "a minimum", "energy_eV": 0.0, "lengths_Å": {"Cl297–H295": 5.66, "Si296–Si24": 4.52, "Si296–Cl297": 2.07, "Si24–H295": 1.49}, "stiff_vibrations_per_cm": [2156, 2204, 2215], "bonded_neighbours_Å": {"Si24": "H295 1.49, Si55 2.39, Si56 2.40, Si28 2.51", "H295": "Si24 1.49", "Si296": "H299 1.48, H298 1.48, Cl297 2.07, Si23 2.33", "Cl297": "Si296 2.07"}, "loewdin_charges_e": {"Si24": 0.17, "H295": -0.05, "Si296": 0.63, "Cl297": -0.26, "mean of all atoms": 0.04}, "gap_eV": {"r²SCAN+rVV10": 1.42, "HSE06-D3(BJ)": 1.86}, "band_edges_from_the_vacuum_eV": {"r²SCAN+rVV10": {"highest_filled": -5.33, "lowest_empty": -3.9}, "HSE06-D3(BJ)": {"highest_filled": -5.56, "lowest_empty": -3.71}}, "dipole_e_Å": 0.36}, {"state": "the path's start", "is": "a minimum", "energy_eV": -0.01, "lengths_Å": {"Cl297–H295": 3.41, "Si296–Si24": 4.2, "Si296–Cl297": 2.07, "Si24–H295": 1.49}}, {"state": "the saddle", "is": "a saddle", "energy_eV": 2.84, "lengths_Å": {"Cl297–H295": 1.73, "Si296–Si24": 2.7, "Si296–Cl297": 3.0, "Si24–H295": 1.84}, "angles_deg": {"Si296–Cl297–H295": 32, "Si24–H295–Cl297": 131, "Cl297–Si296–Si24": 69, "H295–Si24–Si296": 41}, "imaginary_wavenumber_per_cm": 820, "stiff_vibrations_per_cm": [2117, 2209], "bonded_neighbours_Å": {"Si24": "H295 1.84, Si55 2.37, Si56 2.46, Si28 2.49, Si296 2.70", "H295": "Si296 1.79, Si24 1.84", "Si296": "H299 1.48, H298 1.50, H295 1.79, Si23 2.38, Si24 2.70", "Cl297": "none"}, "loewdin_charges_e": {"Si24": 0.16, "H295": 0.08, "Si296": 0.5, "Cl297": -0.45, "mean of all atoms": 0.04}, "gap_eV": {"r²SCAN+rVV10": 1.42, "HSE06-D3(BJ)": 1.85}, "dipole_e_Å": 0.4}, {"state": "the path's end", "is": "a minimum", "energy_eV": 1.88, "lengths_Å": {"Cl297–H295": 1.29, "Si296–Si24": 2.42, "Si296–Cl297": 4.25, "Si24–H295": 2.75}, "stiff_vibrations_per_cm": [2147, 2165, 2760], "bonded_neighbours_Å": {"Si24": "Si55 2.38, Si296 2.42, Si56 2.48, Si28 2.50", "H295": "Cl297 1.29", "Si296": "H299 1.49, H298 1.49, Si23 2.41, Si24 2.42", "Cl297": "H295 1.29"}, "loewdin_charges_e": {"Si24": -0.03, "H295": 0.24, "Si296": 0.33, "Cl297": -0.18, "mean of all atoms": 0.04}, "gap_eV": {"r²SCAN+rVV10": 1.42, "HSE06-D3(BJ)": 1.85}, "dipole_e_Å": 0.39}, {"state": "the surface after the step", "is": "a minimum", "lengths_Å": {"Si296–Si24": 2.41}, "stiff_vibrations_per_cm": [2150, 2166], "bonded_neighbours_Å": {"Si24": "Si55 2.38, Si296 2.41, Si56 2.46, Si28 2.50", "Si296": "H298 1.49, H299 1.49, Si24 2.41, Si23 2.41"}, "loewdin_charges_e": {"Si24": 0.02, "Si296": 0.33, "mean of all atoms": 0.04}, "gap_eV": {"r²SCAN+rVV10": 1.42, "HSE06-D3(BJ)": 1.85}, "band_edges_from_the_vacuum_eV": {"r²SCAN+rVV10": {"highest_filled": -5.28, "lowest_empty": -3.86}, "HSE06-D3(BJ)": {"highest_filled": -5.51, "lowest_empty": -3.66}}, "dipole_e_Å": 0.49}, {"state": "the leaving gas", "is": "a molecule of HCl", "lengths_Å": {"Cl297–H295": 1.28}, "stiff_vibrations_per_cm": [2972], "bonded_neighbours_Å": {"H295": "Cl297 1.28", "Cl297": "H295 1.28"}, "loewdin_charges_e": {"H295": 0.28, "Cl297": -0.19, "mean of all atoms": 0.05}, "homo_lumo_gap_eV": {"r²SCAN+rVV10": 7.77, "HSE06-D3(BJ)": 8.29}}]}, "structures": {"about": "Positions in Å of the reacting groups and the atoms that hold them, with the vacuum along +z. The slab is periodic in its plane, so two bonded atoms may be printed a cell apart. The minima and saddles are r²SCAN+rVV10's.", "the path's start": "Si23 7.72 10.65 13.72; Si24 11.51 10.64 13.74; Si28 11.47 13.13 13.57; Si55 9.62 9.85 12.51; Si56 13.45 9.88 12.56; H295 11.49 10.15 15.15; Si296 7.99 9.92 15.92; Cl297 8.90 8.05 15.87; H298 8.89 10.82 16.66; H299 6.72 9.77 16.67", "the saddle": "Si23 7.86 10.70 13.72; Si24 11.35 10.71 13.67; Si28 11.45 13.19 13.55; Si55 9.60 9.87 12.32; Si56 13.41 9.85 12.66; H295 10.70 9.56 14.96; Si296 9.39 10.63 15.54; Cl297 10.36 7.87 14.88; H298 9.66 12.06 15.92; H299 9.29 9.88 16.81", "the path's end": "Si23 7.90 10.64 13.74; Si24 11.32 10.65 13.74; Si28 11.44 13.14 13.55; Si55 9.61 9.89 12.26; Si56 13.40 9.86 12.66; H295 12.57 8.85 15.40; Si296 9.61 9.97 15.31; Cl297 13.27 7.91 15.95; H298 9.62 10.50 16.70; H299 9.62 8.48 15.39"}, "run_times": ["relaxations with the learned potential PET-MAD and D3(BJ) (299 atoms): 71 s on 8 vCPUs (Intel Xeon).", "search for the step's paths with the learned potential PET-MAD and D3(BJ) (299 atoms): 5,655 s on 16 vCPUs (AMD EPYC).", "r²SCAN+rVV10 relaxation in our DFT code, with the learned potential PET-MAD choosing the steps, 2 runs (297 to 299 atoms): 165 to 222 s each on 16 vCPUs (AMD EPYC).", "a run of our DFT code that needed more memory, 8 runs (297 to 299 atoms): 178 to 337 s each on 16 vCPUs (AMD EPYC, Intel Xeon).", "r²SCAN+rVV10 single point in our DFT code, with a search for lower electronic states, 6 runs (297 to 299 atoms): 185 to 918 s each on 32 vCPUs (AMD EPYC, Intel Xeon).", "r²SCAN+rVV10 search for saddles and their ends in our DFT code, with the learned potential PET-MAD choosing the steps (299 atoms): 3,273 s on 16 vCPUs (Intel Xeon).", "r²SCAN+rVV10 relaxation of a molecule in our DFT code, with the learned potential PET-MAD choosing the steps (2 atoms): 22 s on 8 vCPUs (AMD EPYC).", "r²SCAN+rVV10 single point of a molecule in our DFT code, with a search for lower electronic states (2 atoms): 18 s on 8 vCPUs (AMD EPYC).", "rev-vdW-DF2 single point of a molecule in our DFT code, with a search for lower electronic states (2 atoms): 21 s on 8 vCPUs (AMD EPYC).", "RPBE single point of a molecule in our DFT code, with a search for lower electronic states (2 atoms): 4 s on 8 vCPUs (AMD EPYC).", "HSE06-D3(BJ) single point of a molecule in our DFT code, with a search for lower electronic states (2 atoms): 26 s on 8 vCPUs (Intel Xeon).", "ωB97M-V single point of a molecule in our DFT code, with a search for lower electronic states (2 atoms): 68 s on 8 vCPUs (Intel Xeon).", "rev-vdW-DF2 single point in our DFT code, with a search for lower electronic states (299 atoms): 154 s on 32 vCPUs (AMD EPYC).", "RPBE single point in our DFT code, with a search for lower electronic states (299 atoms): 297 s on 16 vCPUs (Intel Xeon).", "HSE06-D3(BJ) single point in our DFT code, with a search for lower electronic states (299 atoms): 44 s on one H200.", "ωB97M-V single point in our DFT code, with a search for lower electronic states (299 atoms): 224 s on one H200.", "rev-vdW-DF2 single points on 3 structures in our DFT code, with a search for lower electronic states (299 atoms): 645 s on 32 vCPUs (Intel Xeon).", "RPBE single points on 3 structures in our DFT code, with a search for lower electronic states (299 atoms): 700 s on 16 vCPUs (AMD EPYC).", "HSE06-D3(BJ) single points on 3 structures in our DFT code, with a search for lower electronic states (299 atoms): 129 s on one H200.", "ωB97M-V single points on 3 structures in our DFT code, with a search for lower electronic states (299 atoms): 657 s on one H200.", "r²SCAN+rVV10 force constants by finite differences in our DFT code, 4 runs (297 to 299 atoms): 2,005 to 3,691 s each on 16 vCPUs (AMD EPYC, Intel Xeon).", "r²SCAN+rVV10 force constants by finite differences in our DFT code (2 atoms): 44 s on 8 vCPUs (AMD EPYC).", "single points of a molecule or a capped cluster in HSE06-D3(BJ), ωB97M-V, r²SCAN+rVV10, in a triple-zeta basis, in our DFT code, 5 runs (2 to 20 atoms): 6 to 21 s each on 8 vCPUs (Intel Xeon).", "CCSD(T) of a molecule or a capped cluster in a triple-zeta basis, with MP2 in a quadruple-zeta one, in our DFT code, 4 runs (18 to 20 atoms): 76 to 159 s each on 16 vCPUs (AMD EPYC, Intel Xeon).", "CCSD(T) of a molecule or a capped cluster in a triple-zeta basis, with MP2 in a quadruple-zeta one, in our DFT code (2 atoms): 5 s on 8 vCPUs (Intel Xeon)."]}